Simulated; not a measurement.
{"material": "amorphous Hf₀.₇Al₀.₃O₁.₃₅N₀.₃₄ on GaN", "family": "amorphous insulators on GaN and silicon carbide", "design": {"channel": "GaN", "host": "Hf", "guest": "Al", "share": 0.3, "nitrogen": 0.2}, "what": "one cell of amorphous Hf₀.₇Al₀.₃O₁.₃₅N₀.₃₄", "formula": "Al12Hf28N14O53", "method": "Quenched from the melt with the learned potential PET-MAD, which also gave the vibrations, and relaxed with its cell in r²SCAN (our DFT code). The gap with vibrations is from one snapshot, so its difference from the gap at rest is noisy. A gap is at Γ. It passes over one filled level for every 20 anions, and up to as many empty ones that are spread over fewer than ten atoms. The optical permittivity is from r²SCAN in VASP.", "check_against_measurements": {"summary": "Barriers for holes were compared with 18 photoemission values from three groups, mostly of simple oxides on GaN. A change of insulator within one group's values was 0.63 eV off, against 1.03 eV for predicting no change, but among the metal oxides alone it was hardly better than predicting no change. Barriers for electrons failed the same check (1.6 eV off, no better than no change), and oxynitrides, the interface's own dipole and the other properties are unchecked.", "properties": {"barrier for holes": {"bar": "missed, with an error in a change of 0.63 eV, where 0.5 was allowed and predicting no change gives 1.03", "least_change_taken_as_resolved": "0.65 eV"}}, "failed": {"barrier for electrons": "an error in a change of 1.63 eV, against a bar of 0.50 and 1.60 for predicting no change"}}, "known_limit": "Against 12 measured cases on GaN and SiC, ten of this method's conduction edges were within about 0.8 eV, as often high as low. MgO's was about 3 eV too low, and that of an oxide of Al and Ti 1.5 eV too high. So a change in the barrier for electrons between insulators was no better than predicting none.", "caveats": ["By our own rule, a cell is partly crystallised if its cations' strongest Bragg peak is over half a perfect crystal's. Glassy ones have 0.15 to 0.4 of it, and some lie between.", "The hybrid's gaps of these glasses can miss those of real films by about 2 eV either way. Silica's is 9.9 eV against a measured 8.9 (Afanas'ev and Stesmans, 2000), and MgO's barriers on GaN are 2.3 eV for holes and 0.1 for electrons, against a measured 1.2 and 2.8 (Supardan and colleagues, 2019)."], "quench_ps": 13.8, "partly_crystallised": false, "density_g_cm3": 7.903, "optical_permittivity_zz": 4.277, "gap_ev": {"r2scan": 3.622, "hse06": 4.5, "dielectric_dependent_pbe0": 5.116, "dielectric_dependent_pbe0_with_vibrations": 4.877}, "cations": {"Al": {"anions_around": 4.5, "median_bond_angstrom": 1.82}, "Hf": {"anions_around": 6.214, "median_bond_angstrom": 2.122}}, "largest_force_left_ev_angstrom": 0.044, "structure_from_learned_potential": {"lattice_angstrom": [[11.007, 0.0, 0.0], [0.0, 11.007, 0.0], [0.0, 0.0, 11.007]], "sites_fractional": [["Hf", 0.2669, 0.1707, 0.0777], ["Al", 0.4956, 0.0402, 0.7308], ["Hf", 0.9809, 0.8484, 0.3195], ["O", 0.6984, 0.0888, 0.4334], ["Al", 0.7533, 0.2936, 0.8608], ["O", 0.4135, 0.8076, 0.0432], ["Al", 0.5385, 0.2264, 0.2031], ["Hf", 0.8775, 0.3496, 0.6365], ["O", 0.5718, 0.6101, 0.4258], ["N", 0.5311, 0.131, 0.5968], ["O", 0.1189, 0.1988, 0.4273], ["Hf", 0.1976, 0.5824, 0.3424], ["Hf", 0.6632, 0.0961, 0.0211], ["O", 0.1917, 0.5246, 0.1499], ["O", 0.943, 0.3572, 0.8268], ["O", 0.6633, 0.8976, 0.0519], ["O", 0.3734, 0.5512, 0.2971], ["N", 0.7484, 0.5021, 0.696], ["Al", 0.4614, 0.2951, 0.6063], ["Hf", 0.7664, 0.9003, 0.5591], ["Al", 0.092, 0.3041, 0.7871], ["Hf", 0.2449, 0.8929, 0.5642], ["O", 0.5314, 0.5829, 0.654], ["O", 0.0646, 0.964, 0.8815], ["Hf", 0.727, 0.6922, 0.3328], ["N", 0.0903, 0.4246, 0.3508], ["O", 0.3681, 0.9234, 0.7296], ["Al", 0.5413, 0.8348, 0.1339], ["Hf", 0.1642, 0.6074, 0.7069], ["O", 0.8727, 0.0262, 0.1235], ["O", 0.326, 0.6724, 0.7884], ["Hf", 0.6011, 0.5208, 0.8199], ["N", 0.7015, 0.2012, 0.1771], ["N", 0.8313, 0.8006, 0.2279], ["O", 0.2675, 0.0009, 0.0016], ["O", 0.8673, 0.7726, 0.473], ["Hf", 0.2324, 0.0289, 0.8221], ["O", 0.8261, 0.1772, 0.9419], ["Hf", 0.9018, 0.4483, 0.3812], ["Hf", 0.4626, 0.7484, 0.6805], ["O", 0.0368, 0.6629, 0.2898], ["O", 0.7858, 0.5299, 0.2468], ["O", 0.9334, 0.0274, 0.3659], ["N", 0.084, 0.2046, 0.0938], ["Hf", 0.8702, 0.6268, 0.6284], ["Hf", 0.0279, 0.0761, 0.5292], ["O", 0.1488, 0.1859, 0.8708], ["O", 0.5934, 0.3564, 0.5295], ["N", 0.7461, 0.4513, 0.9439], ["O", 0.6085, 0.2492, 0.9244], ["Hf", 0.9744, 0.8092, 0.8262], ["O", 0.9272, 0.7459, 0.0006], ["O", 0.9886, 0.4978, 0.046], ["O", 0.1796, 0.4226, 0.7309], ["O", 0.6348, 0.8548, 0.4256], ["O", 0.1254, 0.7917, 0.6914], ["O", 0.1637, 0.0393, 0.6512], ["N", 0.5492, 0.3904, 0.1745], ["O", 0.2869, 0.3003, 0.2191], ["O", 0.4578, 0.8993, 0.2604], ["Hf", 0.1495, 0.3717, 0.5305], ["O", 0.2084, 0.5681, 0.5297], ["O", 0.487, 0.3716, 0.7597], ["Hf", 0.4473, 0.7163, 0.351], ["Hf", 0.978, 0.0916, 0.9916], ["Hf", 0.8272, 0.1628, 0.308], ["N", 0.9899, 0.6159, 0.795], ["O", 0.0981, 0.9084, 0.463], ["O", 0.3508, 0.3183, 0.9936], ["O", 0.4882, 0.124, 0.0862], ["O", 0.2673, 0.7547, 0.2886], ["O", 0.263, 0.0586, 0.2282], ["Al", 0.8327, 0.8702, 0.0799], ["Hf", 0.2736, 0.8906, 0.1584], ["Hf", 0.6873, 0.858, 0.839], ["Hf", 0.0759, 0.3726, 0.1679], ["O", 0.6002, 0.8861, 0.6682], ["N", 0.8211, 0.7979, 0.7142], ["O", 0.8987, 0.3281, 0.2259], ["O", 0.8394, 0.9273, 0.9168], ["N", 0.9803, 0.4887, 0.5638], ["N", 0.8333, 0.2866, 0.4631], ["O", 0.3352, 0.0235, 0.466], ["O", 0.2014, 0.7222, 0.0], ["O", 0.5985, 0.0167, 0.855], ["Hf", 0.386, 0.4544, 0.1315], ["Al", 0.6773, 0.2113, 0.5499], ["Al", 0.3512, 0.688, 0.9518], ["Hf", 0.0634, 0.6703, 0.1001], ["N", 0.3223, 0.3082, 0.5193], ["O", 0.0875, 0.8618, 0.1667], ["O", 0.7772, 0.5619, 0.4707], ["O", 0.8745, 0.0318, 0.6114], ["N", 0.3889, 0.781, 0.5199], ["O", 0.3886, 0.1407, 0.8128], ["Al", 0.9102, 0.5018, 0.9016], ["Al", 0.4543, 0.2703, 0.8812], ["O", 0.7425, 0.2444, 0.7054], ["O", 0.0389, 0.2486, 0.6415], ["Al", 0.6299, 0.5136, 0.5411], ["Hf", 0.2955, 0.1864, 0.3775], ["Hf", 0.7259, 0.3986, 0.1329], ["Hf", 0.5195, 0.0094, 0.4312], ["O", 0.434, 0.5557, 0.9857], ["O", 0.5833, 0.7057, 0.2134], ["O", 0.4815, 0.1614, 0.336], ["O", 0.5851, 0.7066, 0.8495]]}, "structure_after_r2scan": {"lattice_angstrom": [[11.075, -0.115, 0.12], [-0.115, 10.959, -0.261], [0.12, -0.261, 11.028]], "sites_fractional": [["Hf", 0.2813, 0.164, 0.0891], ["Al", 0.4943, 0.0383, 0.7326], ["Hf", 0.9781, 0.8513, 0.3201], ["O", 0.7034, 0.0819, 0.4347], ["Al", 0.7525, 0.292, 0.8614], ["O", 0.4199, 0.8069, 0.0439], ["Al", 0.5246, 0.2378, 0.2132], ["Hf", 0.8756, 0.3524, 0.6356], ["O", 0.5677, 0.6022, 0.4157], ["N", 0.5319, 0.1289, 0.6003], ["O", 0.1275, 0.1956, 0.4244], ["Hf", 0.1912, 0.5829, 0.338], ["Hf", 0.6524, 0.1013, 0.0256], ["O", 0.1918, 0.5177, 0.147], ["O", 0.9396, 0.3596, 0.8216], ["O", 0.664, 0.9036, 0.056], ["O", 0.3675, 0.5501, 0.2979], ["N", 0.7536, 0.5034, 0.6985], ["Al", 0.4612, 0.2917, 0.6101], ["Hf", 0.7648, 0.901, 0.5609], ["Al", 0.0873, 0.3062, 0.78], ["Hf", 0.2436, 0.8894, 0.561], ["O", 0.5388, 0.5849, 0.6521], ["O", 0.0651, 0.966, 0.8881], ["Hf", 0.7262, 0.6901, 0.3281], ["N", 0.0883, 0.4188, 0.3433], ["O", 0.3655, 0.9238, 0.7261], ["Al", 0.5453, 0.8321, 0.1365], ["Hf", 0.1626, 0.6103, 0.7047], ["O", 0.8824, 0.0362, 0.1298], ["O", 0.3247, 0.6717, 0.7912], ["Hf", 0.6049, 0.5232, 0.819], ["N", 0.6908, 0.2016, 0.1853], ["N", 0.828, 0.8062, 0.2268], ["O", 0.2692, 0.9995, 0.9985], ["O", 0.8635, 0.7754, 0.4674], ["Hf", 0.2288, 0.0329, 0.8206], ["O", 0.8244, 0.1877, 0.9525], ["Hf", 0.8989, 0.4461, 0.3813], ["Hf", 0.4597, 0.7469, 0.6799], ["O", 0.0342, 0.6621, 0.2859], ["O", 0.7901, 0.5282, 0.2444], ["O", 0.9373, 0.0305, 0.367], ["N", 0.098, 0.2081, 0.096], ["Hf", 0.8661, 0.6277, 0.6264], ["Hf", 0.0315, 0.0762, 0.5271], ["O", 0.1322, 0.1871, 0.8608], ["O", 0.5922, 0.3528, 0.5299], ["N", 0.7434, 0.4544, 0.9403], ["O", 0.6063, 0.2496, 0.9265], ["Hf", 0.9717, 0.8132, 0.8261], ["O", 0.9313, 0.7548, 0.0018], ["O", 0.9833, 0.5012, 0.0387], ["O", 0.1731, 0.4279, 0.7271], ["O", 0.6304, 0.8471, 0.43], ["O", 0.1261, 0.7946, 0.6931], ["O", 0.164, 0.0396, 0.6498], ["N", 0.5549, 0.3987, 0.1716], ["O", 0.3386, 0.2851, 0.2311], ["O", 0.4642, 0.8984, 0.265], ["Hf", 0.1513, 0.3703, 0.5238], ["O", 0.2016, 0.5669, 0.5248], ["O", 0.4889, 0.3725, 0.7633], ["Hf", 0.4475, 0.714, 0.3522], ["Hf", 0.9803, 0.1022, 0.9904], ["Hf", 0.8249, 0.1579, 0.3013], ["N", 0.989, 0.6209, 0.7946], ["O", 0.0972, 0.9039, 0.4626], ["O", 0.3506, 0.3164, 0.9986], ["O", 0.4821, 0.1269, 0.0906], ["O", 0.2702, 0.7552, 0.2872], ["O", 0.2647, 0.0511, 0.232], ["Al", 0.8339, 0.8786, 0.0821], ["Hf", 0.2736, 0.8825, 0.1544], ["Hf", 0.685, 0.8607, 0.8416], ["Hf", 0.0636, 0.3767, 0.1576], ["O", 0.5992, 0.8831, 0.6715], ["N", 0.8197, 0.8013, 0.7135], ["O", 0.8938, 0.3231, 0.2202], ["O", 0.8384, 0.9324, 0.9207], ["N", 0.9758, 0.4894, 0.5574], ["N", 0.8294, 0.2879, 0.4596], ["O", 0.3407, 0.0162, 0.4677], ["O", 0.21, 0.721, 0.0116], ["O", 0.5923, 0.0158, 0.8581], ["Hf", 0.3925, 0.4553, 0.1317], ["Al", 0.6769, 0.2104, 0.5492], ["Al", 0.3562, 0.6841, 0.9523], ["Hf", 0.0607, 0.6725, 0.0981], ["N", 0.3222, 0.3065, 0.5266], ["O", 0.0889, 0.8588, 0.1701], ["O", 0.7709, 0.5639, 0.4705], ["O", 0.8772, 0.033, 0.6111], ["N", 0.3811, 0.7663, 0.5243], ["O", 0.387, 0.1427, 0.8149], ["Al", 0.9053, 0.507, 0.8963], ["Al", 0.4549, 0.2743, 0.8833], ["O", 0.7407, 0.2446, 0.7042], ["O", 0.0367, 0.2512, 0.6331], ["Al", 0.623, 0.5121, 0.5296], ["Hf", 0.3052, 0.1769, 0.384], ["Hf", 0.7281, 0.3948, 0.128], ["Hf", 0.5246, 0.0066, 0.4294], ["O", 0.4353, 0.5534, 0.9851], ["O", 0.5848, 0.703, 0.2103], ["O", 0.4919, 0.1577, 0.3449], ["O", 0.5848, 0.7084, 0.8543]]}, "run_times": ["r²SCAN and HSE06 on the channel's crystal in our DFT code (4 atoms): 11 s on 16 vCPUs (Intel Xeon).", "melt, quench and vibrations of the glass with PET-MAD, 6 runs (107 atoms): 1,385 to 3,462 s each on 4 vCPUs (AMD EPYC, Intel Xeon).", "r²SCAN relaxation of the glass in our DFT code, 6 runs (107 atoms): 176 to 462 s each on 16 vCPUs (AMD EPYC, Intel Xeon).", "levels of the glass in our DFT code, once with HSE06 and twice with dielectric-dependent PBE0, 6 runs (107 atoms): 370 to 725 s each on 16 vCPUs (AMD EPYC, Intel Xeon).", "melt and quench of the insulator on the channel with PET-MAD, 10 runs (291 atoms): 1,362 to 1,567 s each on 16 vCPUs (AMD EPYC).", "r²SCAN relaxation of the stack in our DFT code, 10 runs (381 atoms): 504 to 1,273 s each on 16 vCPUs (Intel Xeon)."]}